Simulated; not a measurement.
{"formula": "Ba2FeS3", "space_group": "Pnma", "property": "electric field gradients and quadrupole couplings", "method": {"name": "r²SCAN+rVV10", "program": "dft", "known_error": "In our tests on 74 crystals, none a known magnet or with a U, 83 quadrupole couplings lay typically 10% from the measured ones, but small ones can be far off, and in four salts with nearly degenerate d orbitals Fe's Mössbauer splittings were mostly 1.6 to 3 times too large."}, "notes": ["The gradients are for atoms at rest. Vzz is the tensor's principal value of largest size. A coupling is the size of eQVzz/h, for the isotope's tabulated quadrupole moment Q (Stone, IAEA, INDC(NDS)-0833, 2021). A site's number counts its element's sites in the structure's order.", "The gradients are those of the magnetic state, whose order, uneven filling of the orbitals or slight distortion can give a site a gradient or an asymmetry that the structure's symmetry forbids. Where it makes a site's atoms differ, the largest is given. An NQR line leaves out the hyperfine field of that order, which would split it.", "The remaining notes are on the crystal's structure and ground state.", "r²SCAN's large moments can open a gap in a chalcogenide or pnictide of Fe, Co or Ni that is really a metal, as FeSe is, though a real gap may also be over twice as wide.", "r²SCAN+rVV10 can choose the wrong magnetic order, or give one to a crystal that really has none.", "r²SCAN puts the magnetic metals Cr, Fe and Co too low in energy beside many of their compounds, so this crystal's energy above the hull may be too high."], "values": {"sites": {"Ba1": {"Vzz_1e21_V_per_m2": -6.45, "asymmetry": 0.57, "isotope": "137Ba", "quadrupole_coupling_size_MHz": 36.8, "highest_NQR_line_MHz": 19.4}, "Ba2": {"Vzz_1e21_V_per_m2": -6.68, "asymmetry": 0.29, "isotope": "137Ba", "quadrupole_coupling_size_MHz": 38.1, "highest_NQR_line_MHz": 19.3}, "Fe": {"Vzz_1e21_V_per_m2": -13.4, "asymmetry": 0.18}, "S1": {"Vzz_1e21_V_per_m2": 3.7, "asymmetry": 0.55, "Vzz_axis": "towards a neighbouring Fe", "isotope": "33S", "quadrupole_coupling_size_MHz": 6.22, "highest_NQR_line_MHz": 3.26}, "S2": {"Vzz_1e21_V_per_m2": 3.6, "asymmetry": 0.09, "Vzz_axis": "towards a neighbouring Fe", "isotope": "33S", "quadrupole_coupling_size_MHz": 6.04, "highest_NQR_line_MHz": 3.02}, "S3": {"Vzz_1e21_V_per_m2": 4.45, "asymmetry": 0.5, "Vzz_axis": "along b", "isotope": "33S", "quadrupole_coupling_size_MHz": 7.46, "highest_NQR_line_MHz": 3.88}}}, "structure": {"cell": {"a": 8.638, "b": 4.284, "c": 17.022}, "sites": [["Ba", "4c", 0.0891, 0.25, 0.2093], ["Ba", "4c", 0.2505, 0.25, 0.9527], ["Fe", "4c", 0.1276, 0.25, 0.6338], ["S", "4c", 0.1726, 0.25, 0.7698], ["S", "4c", 0.3648, 0.25, 0.5688], ["S", "4c", 0.4868, 0.25, 0.1054]], "relaxed_in": "r²SCAN+rVV10", "starting_structure": "a calculated one from the Open Quantum Materials Database"}, "ground_state": {"method": "r²SCAN+rVV10", "program": "dft", "energy_above_hull_meV_per_atom": 21, "magnetic_order": "antiferromagnetic"}, "notes_on_the_results": {"notes": ["By Löwdin's projections, S1's p orbital along the axis of Vzz holds 1.59 electrons, and the two across it 1.63 each on average; S2's p orbital along the axis of Vzz holds 1.59 electrons, and the two across it 1.63 each on average; S3's p orbital along the axis of Vzz holds 1.59 electrons, and the two across it 1.65 each on average. These counts move charge from anions to cations, so they compare only between sites with like neighbours, and to about 0.03 electron. In our tests an imbalance of under 0.2 electron followed the gradient poorly.", "The remaining notes are on the crystal's structure and ground state.", "Another structure of this formula, one from the Materials Project in space group Pnma too but with its atoms arranged differently, lies 10 meV per atom below the crystal."]}, "run_times": {"this_property": ["r²SCAN+rVV10 single point with electric field gradients (48 atoms, 36 k-points, spin-polarised): 2.4 min on 16 vCPUs (AMD EPYC).", "r²SCAN+rVV10 single point (48 atoms, 36 k-points, spin-polarised): 3.2 min on 16 vCPUs (AMD EPYC).", "Together these used 90 vCPU-minutes."]}}